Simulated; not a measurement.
{"formula": "Zr3TiN4", "space_group": "Pm-3m", "property": "relaxed structure and formation energy", "method": {"name": "r²SCAN", "program": "dft", "known_error": "On compounds other than oxides and halides in our tests, it missed measured formation enthalpies by 0.06 eV per atom and volumes by 1.6% on average. Its competing phases and elements may have used one too. Put on one zero, their energies agreed within 0.13 meV per atom in nine of ten, but about one magnetic run in fifty ended in another state."}, "notes": ["A learned potential took the relaxation's first steps, and DFT finished it. No distortion of lower symmetry was looked for, except any that an order of spins or orbitals brings, so the crystal may be unstable against one.", "The hull is built from a list of measured and predicted phases of these elements, in the same method. Most of those were relaxed by a learned potential and then loosely by DFT, which in a few left the potential's cell as it was.", "In our tests the cohesive energies of 22 transition metals missed by 0.4 eV per atom on average, and a compound carries its elements' errors in proportion.", "The states at the Fermi level are averaged over about 0.1 eV.", "A label such as N1 counts that element's sites, in the structure's order.", "The formation energy is relative to ω-Zr (lower in r²SCAN than its usual form), ω-Ti (lower in r²SCAN than its usual form) and N₂ molecules.", "Our list of phases has no other structure of this formula, so none was compared."], "caution": "Some of these results are doubtful; see the notes after them.", "structure": {"cell": {"a": 4.517}, "sites": [["Zr", "3c", 0, 0.5, 0.5], ["Ti", "1a", 0, 0, 0], ["N", "1b", 0.5, 0.5, 0.5], ["N", "3d", 0.5, 0, 0]], "relaxed_in": "r²SCAN", "before_relaxation": {"source": "an ordered model of a disordered alloy, made by putting other elements into a structure from the Materials Project or the Crystallography Open Database and relaxing it with the learned potential PET-OMat", "space_group": "Pm-3m", "cell": {"a": 4.529}, "sites": [["Zr", "3c", 0, 0.5, 0.5], ["Ti", "1a", 0, 0, 0], ["N", "1b", 0.5, 0.5, 0.5], ["N", "3d", 0.5, 0, 0]]}}, "values": {"formation_energy_eV_per_atom": -1.888, "energy_above_hull_meV_per_atom": 63, "cohesive_energy_eV_per_atom": 7.0, "band_gap_eV": 0.0, "states_at_fermi_level_per_eV_per_atom": 0.37, "unenhanced_sommerfeld_coefficient_mJ_per_K2_per_mol_of_atoms": 0.88, "density_g_per_cm3": 6.8, "volume_Å3_per_atom": 11.52, "magnetic_order": "antiferromagnetic", "kind_of_order_is_decided_in_this_method": false, "net_moment_μB_per_formula_unit": 0.0, "dimensions_of_bonding": 3, "is_polar": false, "nearest_neighbours_Å": {"Ti–N": 2.26, "Zr–N": 2.26}, "neighbours": {"Zr": "6 N at 2.26 Å, 8 Zr at 3.19 Å and 4 Ti at 3.19 Å [ZrN₆ octahedron]", "Ti": "6 N at 2.26 Å and 12 Zr at 3.19 Å [TiN₆ octahedron]", "N1": "6 Zr at 2.26 Å", "N2": "4 Zr at 2.26 Å and 2 Ti at 2.26 Å"}, "lowest_mixture_of_other_formulas": [{"formula": "ZrN", "space_group": "P6_3/mmc", "share_of_atoms": 0.75, "formation_energy_eV_per_atom": -1.953, "structure_is_from": "our own calculations"}, {"formula": "TiN", "space_group": "Fm-3m", "share_of_atoms": 0.25, "formation_energy_eV_per_atom": -1.943, "structure_is_from": "the Materials Project"}], "energy_above_that_mixture_meV_per_atom": 63}, "notes_on_the_results": {"notes": ["The ZrN in the mixture lies 16 meV per atom below a measured form, which is in space group Fm-3m (COD 1538058).", "The magnetic order is undecided, since the lowest states are too close to rank with confidence. Only some starts reach its moments, and DFT often gives such a metal moments that the real one lacks, so this one's may not be real."]}, "run_times": {"relaxation_and_ground_state": ["The learned potential PET-MAD, first guess at the structure, which DFT may not use (8 atoms): 12 s on 4 vCPUs (Intel Xeon).", "r²SCAN single point, 13 runs: from 3 s (8 atoms, 500 k-points, light settings) to 21 s (16 atoms, 216 k-points, spin-polarised, light settings) on 4 vCPUs (AMD EPYC), summing to 2.2 min.", "r²SCAN single point (16 atoms, 512 k-points, spin-polarised): 17 s on 16 vCPUs (AMD EPYC).", "r²SCAN relaxation (8 atoms, 500 k-points, 5 steps): 9 s on 4 vCPUs (AMD EPYC).", "r²SCAN relaxation, 2 runs (16 atoms, 216 k-points, spin-polarised, 5 steps): 18 to 20 s each on 16 vCPUs (AMD EPYC).", "r²SCAN single point (16 atoms, 72 k-points, spin-polarised, light settings): 24 s on 4 vCPUs (AMD EPYC).", "r²SCAN single point with band energies (16 atoms, 512 k-points, bands at 138 k-points, spin-polarised): 21 s on 16 vCPUs (AMD EPYC).", "Together these used 32 vCPU-minutes."]}}